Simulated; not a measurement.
{"film": "amorphous In–Ga–Zn oxide (In:Ga:Zn = 3:2:1)", "defect": "one added H", "method": "Plane-wave PAW DFT in VASP 6.6.1, with the potentials In_d, Ga_d_GW, Zn, O and H, at 450 eV, in a periodic amorphous cell of about 72 metal atoms, made self-consistent at the one k-point (¼, ¼, ¼). Each run begins with a rough one in PBEsol, which in a charged cell gives a BRMIX warning, as it starts from neutral atoms. Every run is a single point at a structure that r²SCAN relaxed in our DFT code, in a cell that a learned potential had quenched. A defect's structure is a minimum from a search about one site. It needn't be the lowest there, nor its charge the stable one. The cell has one defect for about 100 O, and a uniform background cancels any charge. Its O are matched to the perfect film's by the least movement, which also names any vacant site, and a distance from the defect is from the nearest of that site and its H. r²SCAN and LAK are meta-GGAs, and HSE06 is a screened hybrid. A quadrupole coupling, as NMR sees it, is C_Q = eQV_zz/h, where V_zz is the largest principal value in size of the electric field gradient at the nucleus, with the atoms at rest and no spin. η is that tensor's asymmetry, from 0 to 1, and near 1 the sign of C_Q means little. Q is 2.85783 for ²H, −25.58 for ¹⁷O, 772 for ¹¹⁵In, 107 for ⁷¹Ga and 122 for ⁶⁷Zn, in mb (Pyykkö, Mol. Phys. 116, 1328, 2018), the last good to 8%. The cores are frozen, so their polarisation is left out. The atoms described are any H, any hydroxyl's O, the nearest metal to any H on metal and, where electrons are trapped, the nearby metal or pair of metals whose spheres gain most s electrons in r²SCAN. Beside an H, those must also match the metals that hold the electrons in our DFT code. If that leaves no O or no metal, the most changed one is added, which is that within 4 Å whose 1s level the defect moves most, up or down. In, Ga and Zn count as bonded to O within 2.65, 2.35 and 2.5 Å, and to H within 2.45, 2.2 and 2.25, and H to O within 1.3.", "film's_making": "The film is modelled by 8 cubic, periodic and stoichiometric cells of 174 atoms, with no surface and no hydrogen of their own. A learned potential cooled each from a melt, at 10 K/ps from 1,900 to 700 K, at no pressure. r²SCAN relaxed the cells to zero pressure, though a cube keeps a shear stress of about 1 GPa, and aged them: it put a vacancy (neutral, and +2) or a proton at each O, or a hydride beside each metal atom, relaxed, undid that and relaxed again, and kept any form that was over 0.04 eV lower with no O–O or metal–metal bond. A wider search can still find lower ones. A sputtered or ALD film isn't made so, and its structure may differ.", "known_errors": "Against PySCF's r²SCAN with all electrons in 11 small molecules, the gradients at In, Ga and Zn were on average 10 to 12% too small with the usual potentials, and 2 to 4% with semicore ones, which free the next s and p shells. With either they were about 4% too small at O, and 3% too large at H. In four cells of amorphous InGaZnO₄, semicore potentials raised In's by 10%, Ga's by 9% and Zn's by 4%. No value here is corrected for that. In five defects' cells with the usual potentials, a cutoff of 600 eV or four k-points moved an element's in r²SCAN by under 1% on average. No larger cell was tried, and no second code has repeated a film.", "lab_check": "Against seven measured couplings of Zn, Ga and O in crystalline oxides and hydroxides, r²SCAN's median miss was 20%, which misses our bar of 15%, LAK's 20% and HSE06's 18%. r²SCAN's were 20 to 26% too small at three Ga, 43% at the one Zn, and up to 17% too large at three O. With semicore potentials, which we tried afterwards, its median miss was 18%. We found none at In or H, or in a film.", "series": "Quadrupole couplings: added H atoms in amorphous In–Ga–Zn oxide (In:Ga:Zn = 3:2:1)", "cell": {"name": "cell 1, site 94", "atoms_with_no_defect": "In36 Ga24 Zn12 O102", "side_Å": 13.07, "film's_density_g/cm³": 6.15}, "charge": "−1", "hydrogen_is": "H on metal", "atoms_within_4_Å_of_the_defect_or_described_below,_by_their_numbers_in_this_cell,_xyz_in_Å": "H 174: 0.00 0.00 0.00; Zn 71: 0.73 0.71 -1.40; In 31: -1.11 -0.65 1.51; O 123: -1.30 1.68 -1.34; O 131: 0.83 -1.28 2.07; O 121: -2.76 -0.79 0.17; Ga 58: -2.75 0.60 -0.99; O 90: 2.56 -0.30 -1.58; O 87: -0.94 -3.05 0.05; In 16: 0.89 -3.03 0.92; O 95: 1.62 2.46 -1.51; O 142: -1.99 1.01 2.48; O 144: 0.45 0.05 -3.32; Zn 66: -0.59 3.32 -0.21; Ga 55: 2.34 -0.29 2.52; O 137: 3.35 -0.15 1.06; O 161: 0.83 3.43 1.12; O 84: -2.32 -1.42 -2.58; Ga 44: -0.71 -1.35 -3.45; O 94: 0.48 -2.63 -2.79", "about_this_form": ["This form came from a search for H on metal, which usually isn't the lowest at this charge: in r²SCAN a hydroxyl beside a metal–metal bond is often lower.", "The film doesn't go back once this defect is undone, so its changes include a lasting rearrangement."], "nuclei": [{"nucleus": "²H of atom 174", "is": "an H on metal", "neighbours_(and_how_many_O_each_metal_has)": "Zn at 1.73 Å (4 O), In at 1.99 Å (4 O); nearest O at 2.51 and 2.57 Å", "C_Q_MHz": {"r²SCAN": 0.063, "LAK": 0.065, "HSE06": 0.066}, "η": {"r²SCAN": 0.04, "LAK": 0.05, "HSE06": 0.03}}, {"nucleus": "¹⁷O of atom 90", "is": "the most changed O within 4 Å", "neighbours_(and_how_many_O_each_metal_has)": "Zn at 2.09 Å (4 O), In at 2.13 Å (6 O), In at 2.15 Å (5 O), In at 2.23 Å (6 O)", "from_the_defect_Å": 3.03, "in_the_perfect_film": "Zn at 2.02 Å (4 O), In at 2.16 Å (5 O), In at 2.21 Å (6 O), In at 2.34 Å (5 O)", "moved_from_there_Å": 1.21, "in_the_perfect_film_in_r²SCAN": {"C_Q_MHz": 3.34, "η": 0.28}, "C_Q_MHz": {"r²SCAN": 1.59, "LAK": 1.53, "HSE06": 1.6}, "η": {"r²SCAN": 0.6, "LAK": 0.73, "HSE06": 0.65}}, {"nucleus": "⁶⁷Zn of atom 71", "is": "the nearest metal to an H on metal", "neighbours": "O at 1.97, 2.04, 2.09 and 2.25 Å; H at 1.73 Å; nearest metal Zn at 3.16 Å", "from_the_defect_Å": 1.73, "in_the_perfect_film": "O at 1.94, 2.02, 2.02 and 2.03 Å; nearest metal In at 3.08 Å", "moved_from_there_Å": 0.11, "in_the_perfect_film_in_r²SCAN": {"C_Q_MHz": 17.6, "η": 0.54}, "C_Q_MHz": {"r²SCAN": 7.1, "LAK": 7.3, "HSE06": -7.4}, "η": {"r²SCAN": 0.97, "LAK": 0.97, "HSE06": 1.0}}], "other_atoms_within_4_Å": {"columns": "the atom (and its neighbours), its distance from the defect in Å, C_Q in MHz in the perfect film in r²SCAN, the same here in r²SCAN, LAK and HSE06, and η here in r²SCAN", "rows": ["In 31 (4 O and 1 H, was 5 O) 1.99 189 217 214 226 0.36", "O 123 (InGaZn2) 2.51 -2.58 -3.44 -3.36 -3.52 0.67", "O 131 (In2Ga) 2.57 6.03 5.45 5.11 5.66 0.41", "O 121 (In2Ga) 2.87 5.67 4.96 4.65 5.15 0.24", "Ga 58 (4 O) 2.99 26.3 27.1 27.5 28.2 0.79", "O 87 (In3) 3.19 4.94 5.76 5.37 6.06 0.82", "In 16 (4 O, was 5 O) 3.29 179 298 296 312 0.66", "O 95 (InGaZn) 3.31 5.62 5.22 5.02 5.38 0.84", "O 142 (In2Ga) 3.34 5.25 6.08 5.64 6.35 0.28", "O 144 (InGaZn2) 3.35 -2.20 -1.88 -1.84 -1.93 0.40", "Zn 66 (4 O) 3.38 16.9 14.8 15.1 15.3 0.46", "Ga 55 (4 O) 3.45 -22.6 -21.8 -21.8 -22.7 0.78", "O 137 (InGa2) 3.52 -4.00 4.69 4.35 4.91 0.84", "O 161 (In2Zn) 3.70 4.87 4.56 4.03 4.86 0.28", "O 84 (InGa2) 3.74 5.15 4.03 3.82 4.21 0.56", "Ga 44 (4 O, was 5 O) 3.77 -11.6 14.0 14.2 14.5 0.88", "O 94 (In2Ga) 3.86 4.86 4.79 4.47 4.98 0.58"]}, "run_times": ["r²SCAN ground state, with core levels and field gradients, in VASP, 2 runs (174 to 175 atoms): 734 to 1,157 s each on 16 vCPUs (AMD EPYC, Intel Xeon).", "LAK ground state, with core levels and field gradients, in VASP (175 atoms): 982 s on 16 vCPUs (AMD EPYC).", "HSE06 ground state, with core levels and field gradients, in VASP (175 atoms): 3,429 s on 16 vCPUs (AMD EPYC)."]}